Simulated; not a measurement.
{"material": "amorphous SiO₂/largely crystalline HfO₂ with an oxide layer of 75% Pb and 25% Sm", "family": "dipole layers between amorphous silica and largely crystalline hafnia", "design": {"dopant": "Pb", "codopant": "Sm", "share": 25}, "added_cations_1e14_per_cm2": {"Pb": 5.44, "Sm": 1.81}, "method": "Learned potentials made this structure. NEP89 quenched the two films, and PET-MAD relaxed them, and then, with every mass set to 25 u, melted the middle of the stack at 5000 K, held it at 3200 K for 4.5 ps, cooled it to 1400 K in 9 ps and then to 100 K, and relaxed it. r²SCAN in our DFT code at 500 eV (PAW, Γ point, dipole correction) then relaxed it for up to 12 steps, towards 0.12 eV/Å. Atoms tagged 0 stayed where the potentials put them, and those tagged 2 moved as one body. The undoped stacks' and crystalline oxides' values were calculated beforehand in our DFT code, with the same PAW files. A threshold shift is the vacuum step of a blank, which is the same stack with a layer of HfO₂, less this stack's. The learned potential is poor for open 4f shells, so it melted Y in place of Sm, and only the DFT relaxation tells the two apart. There Sm is trivalent, with its 4f electrons held in the core, so their levels are left out of the gap.", "check_against_measurements": "This method missed its check: for six elements, differences between mean shifts were 0.32 V off, where 0.25 was allowed and predicting no change gives 0.44. That supports a large change's direction, and not its size. The other quantities are unchecked. No measured shift was compared for Pb. No measured shift was compared for Sm.", "limits": "There is no silicon channel, gate metal or fixed charge, and the layer was put at the interface by hand. The potentials have no explicit long-range electrostatics. PET-MAD's energies favour large dipoles more than r²SCAN's do, so it probably exaggerates differences between layers. The slab's free faces can set its gap. The melt's height is fixed by an assumed volume for each oxide, which the added thickness mostly repeats.", "note": "This is one small glass. Its step scatters from glass to glass by 0.6 to 1.2 V, depending on the layer, so only the mean of many is a prediction. A state's shares are as our DFT code divides it among the atoms, and another division would give other shares.", "caution": "Some of these results are doubtful; see the notes after them.", "zero_of_the_shifts": "The blank only adds HfO₂ to HfO₂, which should shift nothing, yet its vacuum step lies 0.26 ± 0.05 V from that of the stack with no layer, for an unknown cause. So the zero of these shifts is unsure by about that much, and those from the blank were mostly more negative than the measured ones.", "threshold_shift_of_all_cells_V": {"mean": -0.701, "standard_error": 0.072, "cells": 126, "mean_from_the_stack_with_no_layer": -0.436}, "r2SCAN": {"vacuum_step_hafnia_less_silica_eV": -1.288, "slab_gap_eV": 3.373, "highest_filled_state_shares": {"O": 0.71, "Si": 0.0, "Hf": 0.04, "Pb": 0.24, "Sm": 0.02}, "lowest_empty_state_shares": {"O": 0.39, "Si": 0.01, "Hf": 0.04, "Pb": 0.54, "Sm": 0.01}, "threshold_shift_V": -0.256, "largest_force_left_eV_per_angstrom": 0.233, "dopants": {"Pb": {"effective_coordination_number": 3.7, "oxygen_bond_angstrom": 2.364, "share_of_its_oxygens_on_Si": 0.27, "share_of_its_oxygens_on_Hf": 0.73}, "Sm": {"effective_coordination_number": 5.24, "oxygen_bond_angstrom": 2.348, "share_of_its_oxygens_on_Si": 0.55, "share_of_its_oxygens_on_Hf": 0.55}}, "Si_O_Si_bridges": 42, "oxygens_on_one_Si": 12, "O_O_bonds": 0}, "structure_from_the_learned_potentials": {"cell_angstrom": [10.5, 10.5, 30.0], "elements": "O Si Si Si O O O Si O O O O O O O Si O O Si Si O O Si O O Si O O Si O Si O Si O Si O O O Si O O O O O Si Si O O O Si O O O O Si O O Si O O O O O Si O Si O Si Si Si O O O O O Hf O Hf O O Hf Hf Hf Hf Hf O O O Hf O O O O Hf O Hf O O O O O O O O O O O O O Hf O Hf Hf O Hf Hf O O O O Hf Hf O O O Hf O O Hf O Hf Hf Hf O O O Hf O O O O Hf O O Pb O Pb Pb O Pb O O O Sm O Sm O O O Pb Pb", "tags": "11101010011010101100010010001110100001111110111101101010100001010011101011112111111121212122222122121222122212212221111121112221112222112212212111111111111111111", "positions_angstrom": [[9.102, 1.641, 12.451], [6.732, 9.114, 10.728], [8.992, 10.476, 12.346], [6.634, 8.382, 7.646], [7.397, 5.479, 17.635], [3.826, 2.789, 8.961], [7.545, 7.838, 11.299], [9.465, 2.589, 8.414], [0.504, 2.255, 7.95], [8.836, 6.239, 13.122], [1.446, 8.518, 10.017], [0.215, 10.23, 7.908], [2.597, 9.87, 11.964], [9.564, 5.928, 6.227], [5.168, 9.082, 11.233], [0.152, 10.073, 6.272], [10.092, 3.901, 11.273], [0.734, 7.161, 16.536], [8.408, 1.641, 5.978], [4.251, 2.934, 7.422], [5.741, 6.997, 7.648], [4.032, 1.646, 11.485], [5.97, 5.375, 7.569], [7.142, 5.053, 6.506], [7.474, 3.253, 11.002], [5.689, 0.572, 6.24], [8.088, 7.968, 7.103], [10.138, 7.206, 8.537], [8.985, 2.712, 11.237], [1.007, 5.463, 12.591], [6.398, 4.394, 10.58], [8.391, 1.663, 7.612], [3.726, 2.901, 10.587], [6.766, 9.087, 9.089], [2.854, 0.858, 6.285], [1.548, 0.157, 5.613], [4.211, 0.313, 5.57], [1.385, 0.729, 10.105], [0.511, 7.19, 9.882], [5.104, 4.402, 16.915], [6.722, 5.535, 11.659], [6.854, 0.651, 15.09], [2.287, 3.6, 11.056], [4.683, 4.481, 7.122], [10.373, 6.654, 12.731], [1.336, 9.854, 10.97], [10.394, 9.949, 11.698], [9.343, 1.957, 9.874], [3.076, 2.492, 6.36], [6.615, 4.102, 17.333], [1.227, 5.716, 9.972], [6.43, 4.784, 9.005], [10.143, 7.241, 11.244], [9.149, 4.119, 8.018], [7.414, 6.743, 12.474], [2.651, 0.53, 7.895], [0.438, 7.619, 13.88], [9.586, 7.378, 7.004], [9.504, 0.503, 5.579], [8.792, 3.213, 5.579], [6.974, 1.133, 5.389], [4.872, 4.036, 10.947], [6.045, 9.573, 6.734], [4.056, 9.294, 12.444], [5.433, 1.809, 7.276], [8.686, 4.574, 6.524], [7.639, 10.318, 11.397], [6.967, 1.467, 16.442], [1.059, 4.618, 11.176], [1.196, 0.878, 8.529], [1.246, 3.378, 16.155], [10.424, 8.464, 6.107], [6.662, 3.215, 18.8], [5.514, 1.409, 17.191], [1.384, 2.824, 20.953], [6.494, 4.224, 20.623], [10.133, 1.328, 22.796], [3.065, 4.075, 20.431], [4.902, 8.374, 20.868], [2.613, 5.432, 17.778], [8.247, 1.508, 19.336], [10.218, 4.002, 20.355], [1.278, 6.647, 18.566], [6.756, 9.166, 20.448], [6.633, 5.107, 24.184], [8.24, 5.263, 20.391], [4.884, 9.059, 24.549], [1.218, 10.31, 20.155], [4.884, 7.691, 23.079], [10.053, 5.308, 18.503], [3.128, 3.856, 22.599], [6.633, 6.574, 22.79], [10.136, 3.856, 22.602], [10.132, 5.105, 24.187], [3.131, 1.327, 22.793], [9.982, 8.74, 15.288], [4.88, 3.809, 24.549], [1.385, 9.055, 24.55], [4.593, 8.262, 16.093], [10.132, 6.575, 22.794], [3.244, 2.929, 18.76], [1.385, 3.808, 24.561], [1.382, 0.998, 24.611], [8.383, 1.002, 24.61], [8.288, 2.766, 20.978], [8.379, 6.253, 24.608], [6.64, 3.854, 22.601], [4.884, 1.0, 24.603], [1.428, 5.257, 20.219], [4.883, 2.44, 23.078], [6.64, 9.104, 22.596], [10.238, 9.056, 20.531], [1.382, 7.69, 23.076], [1.382, 6.252, 24.608], [8.383, 7.692, 23.076], [3.162, 4.163, 16.28], [9.996, 2.533, 19.024], [8.136, 0.942, 17.432], [3.665, 0.155, 19.334], [1.385, 7.859, 20.991], [10.133, 10.352, 24.182], [2.994, 9.109, 20.391], [6.396, 0.547, 19.812], [3.54, 2.6, 14.911], [3.134, 6.576, 22.794], [6.635, 10.355, 24.18], [10.135, 9.104, 22.595], [6.897, 8.031, 18.838], [4.854, 1.639, 19.037], [8.38, 7.88, 20.953], [1.382, 2.443, 23.085], [8.385, 2.444, 23.083], [3.132, 10.352, 24.18], [8.388, 3.81, 24.56], [2.772, 8.011, 18.741], [1.119, 9.875, 15.574], [3.132, 5.104, 24.185], [6.636, 1.326, 22.791], [7.319, 3.105, 16.251], [4.884, 6.252, 24.611], [8.386, 9.058, 24.552], [8.413, 6.692, 18.989], [3.132, 9.104, 22.594], [8.74, 10.353, 20.243], [10.086, 4.938, 16.222], [10.057, 7.908, 18.897], [1.553, 1.665, 14.565], [1.442, 1.288, 18.443], [4.813, 5.206, 20.335], [4.352, 5.844, 13.195], [3.124, 5.732, 15.08], [4.767, 10.164, 13.604], [6.404, 7.202, 13.635], [6.412, 8.972, 15.072], [8.908, 9.716, 13.77], [2.588, 7.94, 15.31], [3.563, 7.91, 13.189], [4.918, 2.685, 20.917], [8.276, 8.312, 16.084], [5.272, 1.878, 13.446], [4.822, 6.957, 17.963]]}, "structure_after_r2SCAN": {"cell_angstrom": [10.5, 10.5, 30.0], "elements": "O Si Si Si O O O Si O O O O O O O Si O O Si Si O O Si O O Si O O Si O Si O Si O Si O O O Si O O O O O Si Si O O O Si O O O O Si O O Si O O O O O Si O Si O Si Si Si O O O O O Hf O Hf O O Hf Hf Hf Hf Hf O O O Hf O O O O Hf O Hf O O O O O O O O O O O O O Hf O Hf Hf O Hf Hf O O O O Hf Hf O O O Hf O O Hf O Hf Hf Hf O O O Hf O O O O Hf O O Pb O Pb Pb O Pb O O O Sm O Sm O O O Pb Pb", "tags": "11101010011010101100010010001110100001111110111101101010100001010011101011112111111121212122222122121222122212212221111121112221112222112212212111111111111111111", "positions_angstrom": [[9.073, 1.746, 12.46], [6.706, 9.24, 10.707], [8.897, 10.596, 12.324], [6.634, 8.382, 7.646], [7.248, 6.05, 17.056], [3.826, 2.789, 8.961], [7.499, 8.013, 11.386], [9.465, 2.589, 8.414], [0.504, 2.255, 7.95], [8.772, 6.308, 13.084], [1.389, 8.596, 10.043], [0.215, 10.23, 7.908], [2.496, 9.939, 12.008], [9.564, 5.928, 6.227], [5.137, 9.28, 11.158], [0.152, 10.073, 6.272], [10.099, 3.977, 11.267], [0.677, 7.656, 16.36], [8.408, 1.641, 5.978], [4.251, 2.934, 7.422], [5.741, 6.997, 7.648], [3.956, 1.676, 11.43], [5.97, 5.375, 7.569], [7.142, 5.053, 6.506], [7.463, 3.405, 11.084], [5.689, 0.572, 6.24], [8.088, 7.968, 7.103], [10.138, 7.206, 8.537], [8.962, 2.821, 11.248], [0.938, 5.576, 12.605], [6.358, 4.492, 10.604], [8.391, 1.663, 7.612], [3.692, 2.968, 10.573], [6.766, 9.087, 9.089], [2.854, 0.858, 6.285], [1.548, 0.157, 5.613], [4.211, 0.313, 5.57], [1.338, 0.777, 10.107], [0.496, 7.248, 9.88], [4.91, 4.992, 16.44], [6.6, 5.714, 11.618], [6.788, 1.065, 14.764], [2.271, 3.682, 11.069], [4.683, 4.481, 7.122], [10.296, 6.769, 12.69], [1.248, 9.925, 11.0], [10.3, 10.031, 11.711], [9.285, 2.037, 9.892], [3.076, 2.492, 6.36], [6.424, 4.691, 16.835], [1.268, 5.811, 10.002], [6.43, 4.784, 9.005], [10.052, 7.279, 11.181], [9.149, 4.119, 8.018], [7.343, 6.857, 12.489], [2.651, 0.53, 7.895], [0.313, 7.839, 13.755], [9.586, 7.378, 7.004], [9.504, 0.503, 5.579], [8.792, 3.213, 5.579], [6.974, 1.133, 5.389], [4.843, 4.083, 10.963], [6.045, 9.573, 6.734], [4.01, 9.389, 12.35], [5.433, 1.809, 7.276], [8.686, 4.574, 6.524], [7.594, 10.48, 11.314], [6.837, 1.993, 16.054], [1.054, 4.716, 11.197], [1.196, 0.878, 8.529], [0.913, 3.955, 16.114], [10.424, 8.464, 6.107], [6.41, 3.887, 18.342], [5.382, 1.928, 16.789], [1.104, 3.503, 20.359], [6.226, 4.98, 20.158], [9.844, 2.092, 22.33], [2.766, 4.847, 19.875], [4.651, 9.072, 20.42], [2.453, 5.94, 17.986], [7.966, 2.275, 18.921], [9.829, 4.83, 19.925], [1.049, 7.372, 18.474], [6.501, 9.887, 20.006], [6.344, 5.872, 23.719], [7.849, 6.088, 19.768], [4.596, 9.824, 24.083], [1.0, 11.019, 19.892], [4.596, 8.456, 22.613], [9.855, 6.088, 18.179], [2.84, 4.621, 22.133], [6.344, 7.339, 22.324], [9.848, 4.621, 22.136], [9.844, 5.87, 23.722], [2.842, 2.092, 22.328], [9.987, 8.987, 15.232], [4.592, 4.574, 24.084], [1.097, 9.82, 24.085], [4.573, 8.64, 15.935], [9.843, 7.34, 22.329], [3.068, 3.565, 18.216], [1.096, 4.573, 24.096], [1.094, 1.763, 24.146], [8.094, 1.766, 24.144], [7.996, 3.57, 20.544], [8.091, 7.018, 24.142], [6.351, 4.619, 22.136], [4.595, 1.764, 24.138], [1.047, 6.0, 20.09], [4.595, 3.205, 22.612], [6.352, 9.868, 22.13], [9.946, 9.816, 20.095], [1.094, 8.455, 22.61], [1.093, 7.017, 24.143], [8.095, 8.457, 22.611], [2.859, 4.584, 16.295], [9.6, 3.404, 18.547], [8.01, 1.54, 17.066], [3.409, 0.855, 18.895], [1.112, 8.54, 20.468], [9.844, 11.117, 23.716], [2.747, 9.836, 19.946], [6.156, 1.277, 19.46], [3.154, 3.018, 14.97], [2.846, 7.341, 22.328], [6.347, 11.12, 23.715], [9.846, 9.869, 22.129], [6.608, 8.839, 18.328], [4.638, 2.291, 18.604], [8.117, 8.668, 20.491], [1.094, 3.208, 22.619], [8.096, 3.209, 22.617], [2.844, 11.116, 23.715], [8.1, 4.575, 24.094], [2.6, 8.696, 18.304], [0.934, 10.319, 15.32], [2.843, 5.869, 23.72], [6.348, 2.091, 22.325], [7.111, 3.633, 15.789], [4.596, 7.017, 24.146], [8.098, 9.823, 24.086], [8.164, 7.545, 18.225], [2.844, 9.868, 22.128], [8.518, 11.157, 19.834], [9.822, 5.488, 15.968], [9.858, 8.704, 18.444], [1.151, 2.19, 14.551], [1.096, 2.13, 18.298], [4.516, 5.933, 20.019], [4.372, 5.928, 13.485], [2.843, 6.198, 15.131], [4.603, 10.256, 13.581], [6.403, 7.319, 13.706], [6.446, 9.281, 15.01], [8.704, 9.817, 13.732], [2.579, 8.473, 15.071], [3.593, 7.936, 12.967], [4.613, 3.403, 20.426], [8.332, 8.455, 16.227], [4.896, 2.067, 13.476], [4.593, 7.475, 17.844]]}, "notes_on_the_results": {"known_limit": "Where our DFT code holds a lanthanide's 4f shell in the core, it uses pslibrary's PAW files with an added f projector. That projector was set by agreement with VASP, so a repeat in VASP isn't wholly independent. "}, "run_times": ["melt and quench of 2 cells with the learned potential PET-MAD, 64 runs (161 atoms): 2,015 to 6,331 s each on 4 vCPUs (AMD EPYC, Intel Xeon).", "r²SCAN relaxation in our DFT code, 127 runs (161 atoms): 126 to 974 s each on 16 vCPUs (AMD EPYC, Intel Xeon).", "HSE06 single point in our DFT code, 4 runs (161 atoms): 677 to 1,255 s each on 16 vCPUs (AMD EPYC, Intel Xeon)."]}